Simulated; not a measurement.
{"formula": "KNa2CoO4", "space_group": "I-42m", "property": "orbital make-up of the electronic states", "method": {"name": "r²SCAN+U (U = 2.3 eV on Co), with Löwdin's projections of the states", "program": "our DFT code", "known_error": "In our tests on eleven compounds of Cr to Ni, VASP's U, which acts on other orbitals than our DFT code's, gave the d states 1 to 9 points more of the valence edge, in one made the lowest empty state another band's, and moved the d states' centre up by up to 0.4 eV and the anion's p down by up to 0.6 in the five where those were compared, while another choice of orbitals often changes a share by 10 to 60% of itself."}, "notes": ["Our DFT code projects the states on free atoms' orbitals, made orthogonal by Löwdin's method, and our own script averages over energy, so counts and shares are approximate.", "A shell's centre is the mean energy of the middle 80% of its filled states, over all its element's atoms, and its marks are the means around their 10% and 90% points. Its count includes its share of the bonds, so a formally empty shell has one too.", "What a shell has below the lowest energy that is counted, as in the 2s bands of N, O and F, is left out, so its count can be short.", "Energies are from the valence-band top, and states are counted down to −12 eV, or −17 for K 3p. A shell may have gaps between its marks, so its centre is a mean and needn't be a level. Weight in a distant band can pull a mark far out, and the centre too.", "The U lowers the filled states of the shell that it acts on and raises the empty ones, so these figures depend on its size.", "The shares of the highest filled and the lowest empty state are means over any states that are degenerate with them. Those within 0.3 eV can differ, since a flatter band nearby can outweigh that state.", "The rest of the states lies in shells that aren't named, such as most elements' outer s, or in no orbital, as between the atoms. Most metals' empty p shells aren't projected on, so their neighbours' counts and shares take in part of that weight.", "The remaining notes are on the crystal's structure and ground state.", "In our tests on oxides, the gap in r²SCAN with a U missed measured ones by 0.5 eV on average, and was about as often too wide as too narrow.", "r²SCAN+U can choose the wrong magnetic order, or give one to a crystal that really has none."], "caution": "The crystal's structure or ground state is in some doubt; see the notes after the results.", "values": {"filled_shells": {"K 3p": {"electrons_per_atom": 6.0, "centre_eV": -11.91, "lower_mark_eV": -12.0, "upper_mark_eV": -11.9}, "Co 3d": {"electrons_per_atom": 6.7, "centre_eV": -4.92, "lower_mark_eV": -6.5, "upper_mark_eV": -1.5}, "O 2p": {"electrons_per_atom": 5.0, "centre_eV": -1.84, "lower_mark_eV": -4.0, "upper_mark_eV": -0.3}}, "shares_within_0.3_eV_of_the_valence_band_top_percent": {"O 2p": 82, "Co 3d": 14, "the rest": 3}, "shares_within_0.3_eV_of_the_conduction_band_bottom_percent": {"O 2p": 67, "Co 3d": 28, "the rest": 5}, "shares_of_the_highest_filled_state_percent": {"O 2p": 81, "Co 3d": 17, "the rest": 2}, "shares_of_the_lowest_empty_state_percent": {"O 2p": 64, "Co 3d": 29, "the rest": 7}}, "structure": {"cell": {"a": 5.805, "c": 6.905}, "sites": [["K", "2a", 0, 0, 0], ["Na", "4d", 0, 0.5, 0.25], ["Co", "2b", 0, 0, 0.5], ["O", "8i", 0.186, 0.186, 0.3818]], "relaxed_in": "r²SCAN+U (U = 2.3 eV on Co)", "starting_structure": "a calculated one from the Alexandria database"}, "ground_state": {"method": "r²SCAN+U", "program": "our DFT code", "energy_above_hull_meV_per_atom": 90, "magnetic_order": "antiferromagnetic"}, "notes_on_the_results": {"notes": ["The highest energy at which K 3p holds most of the states is −11.85 eV, and the next band begins 5.10 eV above that.", "The remaining notes are on the crystal's structure and ground state.", "The electrons with a U may settle in several states, and this is the lowest that a search found in this cell."]}, "run_times": {"this_property": ["Our DFT code, r²SCAN+U single point with density of states (32 atoms, 4×4×4 k-mesh, 8×8×8 k-mesh for the density of states, spin-polarised): 54 s on 16 vCPUs (AMD EPYC)."]}}